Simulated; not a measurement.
{"formula": "MnO(OH)", "space_group": "Pnma", "property": "lattice thermal conductivity", "of": {"temperature_K": 300}, "method": {"name": "the phonons' Boltzmann equation with three-phonon, four-phonon and isotope scattering but none by spins, and wave-like tunnelling between branches, on forces from r²SCAN+U", "program": "The DFT code, phono3py 4.13 and FourPhonon 1.3, with our own scripts for the force constants", "known_error": "In our test of r²SCAN near 300 K on 44 crystals that are bonded in three dimensions, it lay typically 13% above single crystals' measured values and 50% above polycrystals', and one in ten was off by a factor of 2. None of those was a metal or a magnet, or held hydrogen."}, "notes": ["The conductivity is a mean over directions, for the perfect lattice as it is at 0 K, whether or not that survives to this temperature.", "The force constants were fitted to the forces in 46 randomly displaced supercells, with Born charges found by perturbation theory with PBEsol+U, on the crystal as relaxed in that, with a U of 3.9 eV on Mn.", "The strongest bonds set the cubic forces' share, which says little of a loosely held atom.", "The carriers' medians are weighted by the heat that each mode carries, and that of the free path needn't be the product of the other two. These medians follow whichever modes still carry the heat, so more scattering can raise them.", "The carriers' speed along a direction is only its part that way, and the figures that name no direction are of the mean.", "Branches are counted from the lowest at each wavevector.", "The phonons' mesh has 405 wavevectors, and a listed mode's share of the heat is that of all its equivalent wavevectors together. The modes nearest Γ also stand for the longer waves that the mesh misses, so their shares, and those of the lowest frequencies, depend on the mesh.", "Tunnelling between branches is in the conductivity, and is left out of the shares of the heat and of the medians.", "The grains' walls are taken to scatter every phonon. The values by axis within one grain include tunnelling.", "The crystal is taken as perfectly ordered, and any mixing of its elements on one kind of site, as in a solid solution, would usually lower the conductivity, and greatly if their masses differ widely.", "Hydrogen's zero-point motion is large, and its effect on the force constants is left out. In our test, r²SCAN gave LiH 1.5 times its measured conductivity, and NaH 3 times a pressed pellet's.", "An element's sites are numbered in the order in which the structure lists them.", "The heat capacity and the diffusivity too are the vibrations' alone.", "Wavevectors q are in the reciprocal axes of the conventional cell.", "The remaining notes are on the crystal's structure and ground state.", "In our tests on oxides, the gap in r²SCAN with a U missed measured ones by 0.5 eV on average, and was about as often too wide as too narrow.", "r²SCAN+U can choose the wrong magnetic order, or give one to a crystal that really has none."], "caution": "The crystal's structure or ground state is in some doubt; see the notes after the results.", "values": {"conductivity_W_per_m_K": 23, "conductivity_by_axis_W_per_m_K": {"a": 7.8, "b": 49, "c": 12}, "isotopically_pure_conductivity_W_per_m_K": 23, "conductivity_in_100_nm_grains_W_per_m_K": 14, "conductivity_by_axis_within_one_100_nm_grain_W_per_m_K": {"a": 4.1, "b": 30, "c": 6.2}, "frequency_below_which_heat_is_carried_in_100_nm_grains_cm-1": {"50%": 142, "90%": 299}, "percent_of_heat_by_the_lowest_three_branches_in_100_nm_grains": 35, "lattice_thermal_diffusivity_mm2_per_s": 8.1, "isochoric_heat_capacity_MJ_per_m3_K": 2.81, "heat_carriers": {"median_free_path_nm": 48, "median_speed_km_per_s": 3.8, "median_lifetime_ps": 11, "percent_of_heat_capacity_that_carries_half_the_heat": 1.6}, "heat_carriers_along_the_best_direction": {"median_speed_km_per_s": 4.1, "median_lifetime_ps": 9.1, "percent_of_heat_capacity_that_carries_half_the_heat": 1.7}, "heat_carriers_along_the_worst_direction": {"median_speed_km_per_s": 2.6, "median_lifetime_ps": 21, "percent_of_heat_capacity_that_carries_half_the_heat": 0.24}, "frequency_below_which_heat_is_carried_cm-1": {"50%": 102, "90%": 240}, "percent_of_heat_by_frequency_cm-1": {"0 to 50": 16, "50 to 100": 33, "100 to 150": 21, "150 to 200": 9, "200 to 250": 13, "250 to 300": 3, "300 to 350": 2, "over 350": 4}, "percent_of_heat_by_branch": {"1": 18, "2": 15, "3": 17, "4": 7, "5": 13, "6": 4, "7 to 48": 26}, "modes_that_carry_the_most_heat": [{"branch": 3, "at": "q = (0, 1/15, 0)", "equivalent_wavevectors": 2, "frequency_cm-1": 69, "speed_km_per_s": 8.8, "lifetime_ps": 79, "percent_of_heat": 6.1}, {"branch": 3, "at": "q = (0, 1/15, 1/9)", "equivalent_wavevectors": 4, "frequency_cm-1": 77, "speed_km_per_s": 7.9, "lifetime_ps": 42, "percent_of_heat": 4.8}, {"branch": 4, "at": "q = (1/3, 1/15, 0)", "equivalent_wavevectors": 4, "frequency_cm-1": 83, "speed_km_per_s": 7.3, "lifetime_ps": 21, "percent_of_heat": 2.6}, {"branch": 1, "at": "q = (0, 0, 1/9)", "equivalent_wavevectors": 2, "frequency_cm-1": 26, "speed_km_per_s": 3.1, "lifetime_ps": 230, "percent_of_heat": 2.5}, {"branch": 1, "at": "q = (0, 1/15, 0)", "equivalent_wavevectors": 2, "frequency_cm-1": 22, "speed_km_per_s": 3.2, "lifetime_ps": 200, "percent_of_heat": 2.1}, {"branch": 1, "at": "q = (1/3, 0, 0)", "equivalent_wavevectors": 2, "frequency_cm-1": 34, "speed_km_per_s": 3.3, "lifetime_ps": 120, "percent_of_heat": 1.9}, {"branch": 5, "at": "q = (1/3, 1/15, 1/9)", "equivalent_wavevectors": 8, "frequency_cm-1": 92, "speed_km_per_s": 6.3, "lifetime_ps": 12, "percent_of_heat": 1.9}, {"branch": 2, "at": "q = (0, 1/15, 0)", "equivalent_wavevectors": 2, "frequency_cm-1": 27, "speed_km_per_s": 3.6, "lifetime_ps": 140, "percent_of_heat": 1.8}], "heat_capacity_weighted_anharmonic_linewidth_percent_of_frequency": 1.4, "cubic_forces_at_classical_thermal_displacements_percent_of_harmonic": 17, "four_phonon_percent_of_heat_carrying_phonons_scattering": 10, "tunnelling_percent_of_conductivity": 1}, "structure": {"cell": {"a": 10.763, "b": 2.882, "c": 4.565}, "sites": [["Mn", "4c", 0.1408, 0.25, 0.0531], ["O", "4c", 0.3132, 0.25, 0.8022], ["O", "4c", 0.4284, 0.25, 0.3075], ["H", "4c", 0.3934, 0.25, 0.1034]], "relaxed_in": "r²SCAN+U (U = 1.7 eV on Mn)", "starting_structure": "a measured one from the Crystallography Open Database"}, "ground_state": {"method": "r²SCAN+U", "program": "dft", "energy_above_hull_meV_per_atom": 0, "magnetic_order": "antiferromagnetic"}, "notes_on_the_results": {"notes": ["The forces are those of the antiferromagnetic state that was calculated, at 0 K. Its spins or orbitals then have less symmetry than the crystal, so the fit averages the force constants over their domains, and misses the harmonic forces by 0.9%. Heat that the spins carry is left out, and so is their scattering of phonons. That scattering would lower the lattice's part, above all where the spins are disordered. In our test at 300 K, MnF₂, MnO and MnTe, and NiO and Fe₂O₃ with a U, came out at 0.7 to 1.4 times their measured conductivities, but Cr₂O₃ at 3.4 times.", "The conductivity would be 13% higher without four-phonon scattering, and 2% lower in the relaxation-time approximation.", "Our own correction for the longest sound waves, which phono3py's mesh samples poorly, gives 12% of the conductivity.", "By the fitted force constants, the lowest optical mode at Γ is 78 cm⁻¹, moving the atoms mostly along c, with 68% of its kinetic energy on Mn and 31% on O (20% on O1 and 11% on O2); and the lowest mode of the waves that double the cell, at q = (1/2, 0, 0), is 51 cm⁻¹, moving the atoms mostly along b, with 63% of its kinetic energy on Mn and 35% on O (18% on O1 and 17% on O2). A mode can be low because its atoms are heavy, so these shares needn't show which atom is held most loosely.", "A separate calculation of its harmonic spectrum, by frozen waves, found no imaginary mode at its own wavevectors.", "The remaining notes are on the crystal's structure and ground state.", "In its magnetic order, a distortion strains the crystal by up to 0.4%, which is averaged out in the structure that is given."]}, "run_times": {"this_property": ["Drawing of randomly displaced supercells: 2 s on 4 vCPUs (AMD EPYC).", "r²SCAN+U single point, 50 runs (spin-polarised): from 30 s (96 atoms, 2×2×2 k-mesh) to 2.5 min (160 atoms, 12 k-points) on 16 vCPUs, summing to 55 min.", "PBEsol+U single point, 2 runs (32 atoms, 40 k-points, spin-polarised): 18 to 20 s each on 4 vCPUs (AMD EPYC).", "PBEsol+U single point (32 atoms, 144 k-points, spin-polarised): 19 s on 16 vCPUs (AMD EPYC).", "PBEsol+U search for the lowest filling of the orbitals (32 atoms, 10 k-points, spin-polarised, light settings): 9 s on 4 vCPUs (AMD EPYC).", "PBEsol+U relaxation (32 atoms, 40 k-points, spin-polarised, 8 steps): 17 s on 16 vCPUs (AMD EPYC).", "PBEsol+U single point with band energies, 3 runs (32 atoms, 144 k-points, spin-polarised): from 19 s (bands at 15 k-points) to 33 s (bands at 109 k-points) on 16 vCPUs (AMD EPYC), summing to 72 s.", "PBEsol+U DFPT permittivity and Born charges with their ground state (32 atoms, 60 k-points, further k-points of its own for the field's response, spin-polarised): 49 s on 16 vCPUs (AMD EPYC).", "phono3py and FourPhonon, phonon Boltzmann transport with three-phonon scattering and randomly sampled four-phonon processes, after a fit of force constants to given forces (16 atoms, 405 three-phonon q-points): 3.0 min on 16 vCPUs (AMD EPYC).", "Together these used 16 vCPU-hours."]}}